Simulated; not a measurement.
{"formula": "U2H2I3Br", "space_group": "P3m1", "property": "refractive index and optical absorption", "method": {"name": "r²SCAN+rVV10 by independent particles, moved to HSE06's gap, without excitons, local fields, phonons or spin–orbit coupling", "program": "dft", "known_error": "We have no test on magnets, and in our tests on 54 other crystals with direct gaps over 1.2 eV, it missed the refractive index measured below the gap by 3% on average."}, "notes": ["Spin–orbit coupling, which is left out, splits a partly filled f shell, and may change the gap and this spectrum markedly.", "The onsets share the error of HSE06's gap. We have no test on such magnets, and in our tests on four magnetic dioxides of actinides HSE06 missed the measured gap by 0.3 eV on average.", "The remaining notes are on the crystal's structure and ground state.", "A partly filled 5f shell has several states in r²SCAN, and a calculation can end in one that is up to 0.1 eV per atom above the lowest, with another gap and another ranking of the magnetic orders.", "The ground state's moments on uranium are the spins alone, without the orbital moments that spin–orbit coupling brings. The real moments on uranium, and their order, may be quite different, or they may vanish.", "r²SCAN puts the filled 5f levels of uranium too high and the empty ones too low, so the real gap may be much wider than r²SCAN's, as it was by 1.5 to 2 eV in our tests of three dioxides.", "r²SCAN+rVV10 can choose the wrong magnetic order, or give one to a crystal that really has none."], "caution": "Some of these results are doubtful; see the notes after them.", "values": {"refractive_index_at_long_wavelengths": 2.31, "electronic_permittivity": 5.36, "refractive_index_at_589_nm": 2.63, "refractive_index_at_589_nm_by_polarisation": {"across c": 2.76, "along c": 2.34}, "birefringence_at_long_wavelengths": 0.161, "birefringence_at_589_nm": 0.62, "abbe_number": null, "onset_of_direct_absorption_at_1_per_μm_eV": 1.98, "onset_above_band_gap_eV": 0.06, "onset_of_direct_absorption_at_10_per_μm_eV": 3.09, "direct_absorption_at_589_nm_per_μm": 2.2, "efficiency_of_an_ideal_solar_cell_0.5_μm_thick_by_direct_absorption_percent": 21.8}, "structure": {"cell": {"a": 4.067, "c": 15.169}, "sites": [["U", "1a", 0, 0, 0], ["U", "1a", 0, 0, 0.4854], ["H", "1b", "1/3", "2/3", 0.4876], ["H", "1c", "2/3", "1/3", 0.9999], ["I", "1b", "1/3", "2/3", 0.1441], ["I", "1b", "1/3", "2/3", 0.8559], ["I", "1c", "2/3", "1/3", 0.6294], ["Br", "1c", "2/3", "1/3", 0.3587]], "relaxed_in": "r²SCAN+rVV10", "starting_structure": "a calculated one from the Open Quantum Materials Database"}, "ground_state": {"method": "r²SCAN+rVV10", "program": "dft", "energy_above_hull_meV_per_atom": 1, "magnetic_order": "ferrimagnetic"}, "notes_on_the_results": {"notes": ["Every transition is moved up by 1.14 eV, which makes the least direct gap 1.96 eV, as in HSE06. The band gap in HSE06 is 1.92 eV, and without a phonon or the flip of a spin nothing is absorbed between the two.", "The transition across r²SCAN+rVV10's least direct gap is weak: its Kane energy 2|p|²/m is 0.17 eV, as a mean over polarisations (0.26 across c and 0.00 along c). That is summed over the 2 transitions within about 0.03 eV of the lowest. The first transition at that point whose mean Kane energy is 1 eV or more lies 2.71 eV higher.", "Some polarisation reaches 1 per μm at 1.96 eV, and at 2.40 eV all of them do, a spread of 0.44 eV. By axis, it is first reached at 1.97 eV across c and 2.40 eV along c.", "Up to 9 eV, the mean ε₂, smoothed by 0.1 eV, has peaks of 1.6 at 2.4 eV, 2.0 at 3.4 eV and 8.6 at 8.1 eV.", "Light of 589 nm lies above the direct gap, so the index there is the real part of a complex one, which we haven't tested and which can change fast with the wavelength. The mean index doesn't rise from 656 nm to 486, where it is 2.51 and 2.45, so it has no Abbe number.", "Sunlight (AM1.5G) offers 16.5 mA/cm² above the band gap of 1.92 eV, of which a film 500 nm thick on a mirror, with no reflection at its front, absorbs 14.7. With only the radiative loss of a perfect absorber with that gap, a film's efficiency would be 21.8%. That is as uncertain as the absorption near the edge.", "The shift exceeds the gap that it corrects, so the strength of the absorption near the edge is uncertain. Where that absorption is strong, the index is uncertain too, even at long wavelengths. In a magnet one shift for all transitions is crude, and those within an ion's own shell, which colour many such crystals, are missing. Its magnetic order, with its orbitals, has less symmetry than the given structure, and so adds to any difference between polarisations. Domains, or warmth, would average that part out. Local fields would lower the index and the absorption most for light polarised perpendicular to its layers. In our tests on four layered semiconductors, that index less the one within the layers was 0.2 to 0.6 too high, so a large birefringence may be half the real one, and a small one many times too small or of the wrong sign. With uranium, spin–orbit coupling could lower the edge by anything from almost nothing to about 1.2 eV, and no value from this spectrum is corrected for that. If p, d or f levels of uranium and I form a band edge, spin–orbit coupling mixes them, which can brighten a weak or forbidden transition, though not one that parity forbids, and can shrink the spread between polarisations. r²SCAN+rVV10 misplaces the f levels of uranium, so the transitions from or to them are unreliable.", "The order of its spins splits polarisations that the given structure makes alike, so the spread of the onsets is unsure, and the birefringence may owe something to that order.", "The remaining notes are on the crystal's structure and ground state.", "Its opposed U moments are equal, as in an antiferromagnet, and it counts as ferrimagnetic only because the cell that was calculated lacks the symmetry that relates their sites in the structure that is given.", "In its magnetic order, a distortion shifts atoms by up to 0.02 Å, which is averaged out in the structure that is given."]}, "run_times": {"this_property": ["HSE06 single point with band energies, 2 runs (16 atoms, 15 k-points, bands at 5 k-points, spin-polarised): 20 to 24 min each on 16 vCPUs (Intel Xeon).", "PBEsol+U single point, 2 runs (16 atoms, 10 k-points, spin-polarised): 81 s to 9.1 min each on 4 vCPUs (Intel Xeon).", "PBEsol+U search for the lowest filling of the orbitals (16 atoms, 10 k-points, spin-polarised, light settings): 12 min on 4 vCPUs (Intel Xeon).", "r²SCAN+rVV10 single point with independent-particle optics, with its SCF unconverged, 2 runs (16 atoms, 288 k-points, spin-polarised): 24 min (126 empty bands) and 26 min (1 k-point for the optics, 73 empty bands) on 16 vCPUs (Intel Xeon).", "r²SCAN+rVV10 single point with independent-particle optics, 2 runs (16 atoms, 288 k-points, spin-polarised): 21 min (1 k-point for the optics, 73 empty bands) and 51 min (126 empty bands, k·p interpolation between the k-points) on 32 vCPUs (Intel Xeon).", "Together these used 65 vCPU-hours."]}}